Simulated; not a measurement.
{"formula": "VMn6Ge", "space_group": "P4/mmm", "property": "electric field gradients and quadrupole couplings", "method": {"name": "r²SCAN", "program": "dft", "known_error": "In our tests on 74 crystals, none a known magnet or with a U, 83 quadrupole couplings lay typically 10% from the measured ones, but small ones can be far off, and in four salts with nearly degenerate d orbitals Fe's Mössbauer splittings were mostly 1.6 to 3 times too large."}, "notes": ["The gradients are for atoms at rest. Vzz is the tensor's principal value of largest size. A coupling is the size of eQVzz/h, for the isotope's tabulated quadrupole moment Q (Stone, IAEA, INDC(NDS)-0833, 2021). A site's number counts its element's sites in the structure's order.", "The gradients are those of the magnetic state, whose order, uneven filling of the orbitals or slight distortion can give a site a gradient or an asymmetry that the structure's symmetry forbids. Where it makes a site's atoms differ, the largest is given. An NQR line leaves out the hyperfine field of that order, which would split it.", "The remaining notes are on the crystal's structure and ground state.", "r²SCAN can give a metal moments that are too large, or that the real one lacks, and can choose the wrong order.", "r²SCAN's large moments on Mn made several metals' volumes over 5% too large in our tests."], "caution": "Some of these results are doubtful; see the notes after them.", "values": {"sites": {"V": {"Vzz_1e21_V_per_m2": -0.23, "asymmetry": 0.0, "Vzz_axis": "along c", "isotope": "51V", "quadrupole_coupling_size_MHz": 0.295, "highest_NQR_line_MHz": 0.063}, "Mn1": {"Vzz_1e21_V_per_m2": -4.5, "asymmetry": 0.0, "isotope": "55Mn", "quadrupole_coupling_size_MHz": 35.9, "highest_NQR_line_MHz": 10.8}, "Mn2": {"Vzz_1e21_V_per_m2": 3.49, "asymmetry": 0.0, "isotope": "55Mn", "quadrupole_coupling_size_MHz": 27.9, "highest_NQR_line_MHz": 8.36}, "Mn3": {"Vzz_1e21_V_per_m2": 1.17, "asymmetry": 0.52, "isotope": "55Mn", "quadrupole_coupling_size_MHz": 9.33, "highest_NQR_line_MHz": 2.67}, "Ge": {"Vzz_1e21_V_per_m2": 0.62, "asymmetry": 0.0, "isotope": "73Ge", "quadrupole_coupling_size_MHz": 2.92, "highest_NQR_line_MHz": 0.487}}}, "structure": {"cell": {"a": 4.289, "c": 6.269}, "sites": [["V", "1a", 0, 0, 0], ["Mn", "1b", 0, 0, 0.5], ["Mn", "1c", 0.5, 0.5, 0], ["Mn", "4i", 0, 0.5, 0.2425], ["Ge", "1d", 0.5, 0.5, 0.5]], "relaxed_in": "r²SCAN", "starting_structure": "a calculated one from the Open Quantum Materials Database"}, "ground_state": {"method": "r²SCAN", "program": "dft", "energy_above_hull_meV_per_atom": 36, "magnetic_order": "ferrimagnetic"}, "notes_on_the_results": {"notes": ["By Löwdin's projections, V's d orbitals hold 3.99 electrons, and dxy + dx²−y² − (dxz + dyz)/2 − dz² is +0.02, with z along the axis of Vzz. These counts move charge from anions to cations, so they compare only between sites with like neighbours, and to about 0.03 electron. A positive imbalance makes Vzz more positive, but uneven p orbitals, which aren't counted, often outweigh it.", "At Mn1, Mn2, Mn3 and Ge, a coarser mesh of k-points may change the gradient by up to a quarter, or by 0.04 × 10²¹ V/m² where it is small."]}, "run_times": {"this_property": ["r²SCAN single point with electric field gradients, 2 runs (8 atoms, spin-polarised): 37 s (1,620 k-points) and 64 s (3,528 k-points) on 16 vCPUs (AMD EPYC).", "r²SCAN single point (8 atoms, 720 k-points, spin-polarised): 57 s on 4 vCPUs (AMD EPYC).", "Together these used 31 vCPU-minutes."]}}